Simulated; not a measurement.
{"material": "amorphous Hf₈₁Al₁₉ oxide", "family": "optical oxide films and glasses", "design": {"base": "Hf", "second": "Al", "second_percent": 19, "third": null, "third_percent": 0, "fourth": null, "fourth_percent": 0}, "nominal_atomic_percent": {"Al": 6.54, "Hf": 27.88, "O": 65.58}, "method": "One cell of this glass, which learned potentials quenched from the melt and DFT then relaxed. One cell's values scatter about the glass's. Springs kept the hot anions from pairing. So fast a quench leaves more disorder than a real glass has, and the composition may really crystallise or unmix. VASP then calculated the cells in r²SCAN+rVV10 at one k-point, without spin. A cell counts as relaxed if no force is over 0.15 eV/Å. A learned potential proposes how the ions follow a strain or a field, and directions in which it slides are pinned. That can leave one cell's modulus a fifth too high. The moduli are Voigt's averages, an upper bound. Neighbours are counted within 1.32 times the cation's usual distance to its three nearest anions, and their means are over the cations. The mean bond length averages each kind of bond's median. The formation energy is from the elements' crystals and molecules, whose runs had their own cutoff and k-meshes, with no correction. The electrons' responses are plain r²SCAN's. The spectrum is of independent electrons on a finer mesh, with the empty bands raised by HSE06's shift. Tauc's line is fitted where α is 30,000 to 200,000 per cm, and no gap is given where it ends well below the cells' lowest transitions. The index is at 633 nm, from ε∞ in a finite field, with that spectrum's dispersion.", "check_against_measurements": {"summary": "Against measurements on dense films and bulk glasses of oxides and oxynitrides, this method's mean error, and its root-mean-square error in a change, were: density 1% low and 5% (45 cases); Young's modulus 18% low and 21% (29 cases); index 1% high and 3% (34 cases); dielectric constant κ 3% low and 37% (76 cases); Tauc gap 13% low and 23% (31 cases, and 1 with no value). Over amorphous materials of all sorts, they were 1% high and 2% for 50 bond lengths, and 1% high and 13% for 53 coordination numbers. No formation energy or thermal conductivity was compared.", "properties": {"density": {"bar": "met", "least_change_taken_as_resolved": "12%"}, "Young's modulus": {"bar": "missed, with an error in a change of 21% (23% among films), against a bar of 11% and 64% for predicting no change", "least_change_taken_as_resolved": "26%"}, "refractive index": {"bar": "missed, with an error in a change of 4.1% among films, against a bar of 3.5% and 19% for predicting no change", "least_change_taken_as_resolved": "7%"}, "dielectric constant κ": {"bar": "missed, with an error in a change of 37% (45% among films), against a bar of 15% and 90% for predicting no change", "least_change_taken_as_resolved": "57%"}, "Tauc gap": {"bar": "missed, with an error in a change of 23%, against a bar of 9% and 39% for predicting no change", "least_change_taken_as_resolved": "26%"}, "mean bond length": {"bar": "missed, with an error in a change of 2.7% among films, against a bar of 2% and 22% for predicting no change", "least_change_taken_as_resolved": "4%"}, "mean coordination number": {"bar": "missed, with an error in a change of 13% (15% among films), against a bar of 10% and 69% for predicting no change", "least_change_taken_as_resolved": "17%"}}}, "atoms_in_the_cell": {"Al": 6, "Hf": 28, "O": 65}, "density_g_per_cm3": 8.321, "youngs_modulus_gpa": 150.906, "mean_coordination": 6.059, "mean_bond_length_angstrom": 2.073, "formation_energy_ev_per_atom": -3.629, "bulk_modulus_gpa": 138.843, "shear_modulus_gpa": 57.211, "failures": [], "structure_from_the_learned_potential": {"cubic_cell_side_angstrom": 10.75, "positions_angstrom": {"Al": [[5.004, 1.348, 6.999], [5.233, 8.719, 10.36], [8.335, 6.845, 3.534], [7.286, 8.867, 5.864], [5.397, 2.196, 4.381], [10.637, 5.653, 5.035]], "Hf": [[4.794, 7.131, 7.399], [3.928, 8.391, 4.752], [8.399, 3.402, 4.014], [2.626, 0.899, 4.314], [6.426, 9.071, 2.697], [10.391, 1.397, 9.224], [9.435, 10.547, 4.362], [3.648, 0.9, 9.429], [1.416, 6.586, 7.248], [7.94, 2.255, 7.099], [3.107, 4.578, 4.865], [3.969, 6.816, 2.053], [4.174, 0.079, 1.605], [0.44, 2.54, 5.682], [0.735, 7.553, 2.516], [1.132, 9.169, 10.327], [10.355, 4.221, 1.016], [7.353, 10.474, 9.245], [0.385, 0.673, 2.044], [7.69, 1.568, 1.508], [9.615, 8.947, 7.813], [2.941, 3.223, 1.688], [9.614, 4.905, 8.641], [2.024, 9.837, 6.977], [2.926, 6.282, 10.012], [8.755, 7.619, 10.677], [6.381, 5.491, 5.326], [2.396, 3.612, 8.504]], "O": [[1.759, 1.809, 9.143], [6.317, 0.109, 1.676], [4.363, 6.259, 5.429], [9.304, 7.093, 8.716], [6.386, 1.719, 5.844], [9.055, 0.569, 2.432], [5.321, 10.471, 10.018], [0.518, 8.319, 6.761], [3.427, 4.919, 2.758], [4.099, 1.458, 5.475], [7.481, 9.13, 7.669], [1.616, 5.983, 5.206], [1.027, 5.239, 8.839], [4.112, 2.523, 8.184], [2.144, 2.962, 4.103], [10.05, 6.864, 3.904], [9.208, 9.418, 9.774], [3.957, 1.854, 0.491], [2.84, 10.174, 10.643], [0.612, 10.179, 8.505], [10.566, 8.137, 0.778], [9.087, 1.726, 5.267], [8.968, 0.566, 7.976], [6.418, 1.171, 8.168], [4.157, 1.83, 2.954], [2.714, 4.243, 10.598], [0.597, 5.613, 1.97], [6.349, 5.998, 7.214], [5.38, 7.422, 3.375], [4.574, 6.081, 0.374], [7.676, 3.973, 5.783], [10.717, 9.488, 3.12], [4.617, 9.967, 3.534], [2.59, 7.657, 3.344], [8.049, 3.774, 8.378], [2.283, 0.144, 2.368], [4.351, 7.781, 9.232], [9.134, 9.355, 5.874], [7.539, 7.264, 5.053], [5.047, 3.917, 4.819], [1.019, 2.643, 1.59], [1.684, 7.753, 9.033], [10.306, 4.032, 4.469], [2.011, 3.757, 6.524], [10.3, 5.672, 6.753], [3.018, 7.998, 6.671], [3.356, 5.652, 8.037], [2.291, 7.489, 0.837], [10.327, 3.299, 9.987], [8.914, 3.235, 1.943], [7.661, 5.23, 3.536], [9.208, 5.568, 10.71], [8.283, 1.221, 10.401], [3.796, 10.678, 7.657], [0.403, 1.119, 4.061], [6.807, 2.365, 3.231], [7.972, 7.796, 2.089], [7.409, 9.863, 4.245], [0.227, 0.272, 0.136], [1.512, 0.943, 6.265], [10.298, 2.762, 7.483], [4.745, 8.757, 1.291], [5.486, 8.647, 6.077], [2.435, 9.755, 5.0], [6.954, 8.504, 10.362]]}}, "structure_relaxed_by_dft": {"cubic_cell_side_angstrom": 10.735, "positions_angstrom": {"Al": [[5.006, 1.334, 6.987], [5.222, 8.709, 10.348], [8.316, 6.831, 3.528], [7.273, 8.86, 5.854], [5.391, 2.186, 4.373], [10.627, 5.644, 5.018]], "Hf": [[4.791, 7.119, 7.398], [3.915, 8.373, 4.748], [8.396, 3.383, 4.013], [2.631, 0.885, 4.298], [6.414, 9.062, 2.693], [10.378, 1.383, 9.211], [9.418, 10.53, 4.346], [3.655, 0.912, 9.415], [1.414, 6.582, 7.232], [7.933, 2.25, 7.094], [3.11, 4.577, 4.855], [3.954, 6.812, 2.04], [4.168, 0.075, 1.588], [0.45, 2.539, 5.67], [0.731, 7.552, 2.522], [1.122, 9.162, 10.312], [10.356, 4.217, 1.01], [7.345, 10.455, 9.245], [0.375, 0.706, 2.042], [7.665, 1.586, 1.498], [9.599, 8.929, 7.795], [2.938, 3.225, 1.692], [9.608, 4.888, 8.626], [2.019, 9.821, 6.977], [2.892, 6.284, 9.996], [8.746, 7.603, 10.661], [6.379, 5.472, 5.32], [2.384, 3.605, 8.499]], "O": [[1.763, 1.791, 9.128], [6.318, 0.1, 1.671], [4.362, 6.245, 5.436], [9.296, 7.081, 8.699], [6.389, 1.7, 5.831], [9.028, 0.575, 2.429], [5.31, 10.46, 10.025], [0.516, 8.314, 6.736], [3.426, 4.91, 2.764], [4.091, 1.46, 5.473], [7.464, 9.119, 7.659], [1.617, 5.98, 5.186], [1.025, 5.249, 8.837], [4.103, 2.531, 8.168], [2.139, 2.951, 4.109], [10.031, 6.848, 3.888], [9.202, 9.396, 9.761], [3.958, 1.863, 0.49], [2.833, 10.164, 10.612], [0.6, 10.168, 8.492], [10.549, 8.107, 0.774], [9.088, 1.723, 5.261], [8.959, 0.558, 7.96], [6.408, 1.167, 8.167], [4.155, 1.826, 2.949], [2.675, 4.238, 10.595], [0.619, 5.604, 1.97], [6.357, 5.996, 7.208], [5.364, 7.409, 3.373], [4.546, 6.058, 0.364], [7.667, 3.956, 5.78], [10.698, 9.474, 3.109], [4.597, 9.956, 3.525], [2.583, 7.643, 3.343], [8.038, 3.751, 8.394], [2.272, 0.158, 2.347], [4.328, 7.783, 9.225], [9.119, 9.337, 5.858], [7.524, 7.26, 5.041], [5.044, 3.904, 4.816], [1.014, 2.643, 1.594], [1.671, 7.759, 9.0], [10.298, 4.026, 4.453], [2.001, 3.771, 6.52], [10.289, 5.656, 6.736], [3.015, 7.982, 6.664], [3.343, 5.651, 8.031], [2.282, 7.506, 0.835], [10.349, 3.292, 9.969], [8.917, 3.222, 1.942], [7.648, 5.214, 3.536], [9.211, 5.556, 10.692], [8.297, 1.206, 10.389], [3.8, 10.661, 7.645], [0.41, 1.11, 4.058], [6.796, 2.357, 3.227], [7.956, 7.783, 2.083], [7.389, 9.854, 4.242], [0.223, 0.266, 0.139], [1.509, 0.942, 6.268], [10.283, 2.771, 7.476], [4.736, 8.74, 1.29], [5.479, 8.633, 6.066], [2.432, 9.742, 5.004], [6.943, 8.5, 10.348]]}}, "run_times": ["melt and quench on the learned potential PET-MAD-S 1.6, 6 runs (96 to 104 atoms): 3,238 to 9,272 s each on 4 vCPUs (AMD EPYC, Intel Xeon).", "r²SCAN+rVV10 relaxation in VASP, 6 runs (96 to 104 atoms): 256 to 427 s each on 16 vCPUs (AMD EPYC, Intel Xeon).", "r²SCAN response to a field in VASP, 4 runs (96 to 104 atoms): 739 to 1,444 s each on 16 vCPUs (AMD EPYC, Intel Xeon).", "r²SCAN+rVV10 force constants in VASP, 4 runs (96 to 104 atoms): 453 to 1,129 s each on 16 vCPUs (AMD EPYC, Intel Xeon).", "r²SCAN+rVV10 elastic constants in VASP, 6 runs (96 to 104 atoms): 698 to 1,282 s each on 16 vCPUs (AMD EPYC, Intel Xeon).", "HSE06 levels in VASP, 4 runs (96 to 104 atoms): 159 to 341 s each on 16 vCPUs (AMD EPYC, Intel Xeon).", "r²SCAN optical spectrum in VASP, 4 runs (96 to 104 atoms): 460 to 995 s each on 16 vCPUs (AMD EPYC, Intel Xeon)."]}